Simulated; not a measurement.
{"material": "amorphous Zn₀.₈Ti₀.₂O₁.₂ on GaN", "family": "amorphous insulators on GaN and silicon carbide", "design": {"channel": "GaN", "host": "Zn", "guest": "Ti", "share": 0.2, "nitrogen": 0}, "what": "one periodic stack of amorphous Zn₀.₈Ti₀.₂O₁.₂ and GaN(0001), with two interfaces", "formula": "Ga120Ti12Zn48H18N120O81", "method": "Quenched from the melt with the learned potential PET-MAD, and partly relaxed in r²SCAN with the channel's inner planes held. The barriers use this stack's line-up, HSE06 edges for the channel, and dielectric-dependent PBE0 edges for the vibrating glass. The channel is two mirrored halves, whose backs are capped with hydrogen and face each other across a gap.", "check_against_measurements": {"summary": "Barriers for holes were compared with 18 photoemission values from three groups, mostly of simple oxides on GaN. A change of insulator within one group's values was 0.63 eV off, against 1.03 eV for predicting no change, but among the metal oxides alone it was hardly better than predicting no change. Barriers for electrons failed the same check (1.6 eV off, no better than no change), and oxynitrides, the interface's own dipole and the other properties are unchecked.", "properties": {"barrier for holes": {"bar": "missed, with an error in a change of 0.63 eV, where 0.5 was allowed and predicting no change gives 1.03", "least_change_taken_as_resolved": "0.65 eV"}}, "failed": {"barrier for electrons": "an error in a change of 1.63 eV, against a bar of 0.50 and 1.60 for predicting no change"}}, "known_limit": "Against 12 measured cases on GaN and SiC, ten of this method's conduction edges were within about 0.8 eV, as often high as low. MgO's was about 3 eV too low, and that of an oxide of Al and Ti 1.5 eV too high. So a change in the barrier for electrons between insulators was no better than predicting none.", "caveats": ["By our own rule, a cell is partly crystallised if its cations' strongest Bragg peak is over half a perfect crystal's. Glassy ones have 0.15 to 0.4 of it, and some lie between.", "The hybrid's gaps of these glasses can miss those of real films by about 2 eV either way. Silica's is 9.9 eV against a measured 8.9 (Afanas'ev and Stesmans, 2000), and MgO's barriers on GaN are 2.3 eV for holes and 0.1 for electrons, against a measured 1.2 and 2.8 (Supardan and colleagues, 2019)."], "against_photoemission": "This very pair wasn't compared. In the check's ZnO on GaN, the barrier for holes is 0.71 eV below one group's measured value. This design may miss by another amount.", "quench_ps": 14.4, "partly_crystallised": false, "strongest_bragg_peak_of_the_cations": 0.32, "barriers_ev": {"electrons": 0.321, "holes": 0.488}, "r2scan_gap_at_one_k_point_ev": 2.079, "largest_force_left_ev_angstrom": 0.401, "structure_from_learned_potential": {"lattice_angstrom": [[9.567, 5.524, 0.0], [-9.567, 5.524, 0.0], [0.0, 0.0, 48.087]], "sites_fractional": [["Ga", 0.9982, 0.501, 0.5852], ["Ga", 0.1651, 0.8316, 0.5831], ["Ga", 0.0018, 0.0, 0.584], ["Ga", 0.1674, 0.3309, 0.5829], ["Ga", 0.329, 0.6637, 0.5819], ["Ga", 0.333, 0.1632, 0.583], ["Ga", 0.5009, 0.4976, 0.5834], ["Ga", 0.6641, 0.8303, 0.583], ["Ga", 0.5016, 1.0, 0.5818], ["Ga", 0.6641, 0.3279, 0.5829], ["Ga", 0.8304, 0.6672, 0.5835], ["Ga", 0.8324, 0.1618, 0.5848], ["N", 0.1631, 0.6647, 0.5696], ["N", 0.3328, 0.9971, 0.5696], ["N", 0.1666, 0.1648, 0.5699], ["N", 0.3338, 0.498, 0.5701], ["N", 0.498, 0.8306, 0.5697], ["N", 0.4986, 0.3309, 0.5698], ["N", 0.6643, 0.6648, 0.5698], ["N", 0.8335, 0.9968, 0.5705], ["N", 0.6702, 0.1654, 0.5697], ["N", 0.831, 0.4988, 0.5711], ["N", 0.9987, 0.8325, 0.5704], ["N", 0.9981, 0.3319, 0.5717], ["Ga", 0.1658, 0.6663, 0.5294], ["Ga", 0.333, 0.9995, 0.5293], ["Ga", 0.1665, 0.1662, 0.5294], ["Ga", 0.3337, 0.4996, 0.5294], ["Ga", 0.5, 0.833, 0.5292], ["Ga", 0.4997, 0.3331, 0.5294], ["Ga", 0.6664, 0.6664, 0.5294], ["Ga", 0.8337, 0.9998, 0.5298], ["Ga", 0.6678, 0.1668, 0.5293], ["Ga", 0.8335, 0.5001, 0.5301], ["Ga", 0.9999, 0.8334, 0.5297], ["Ga", 0.9993, 0.3333, 0.5303], ["N", 0.0, 0.5, 0.5162], ["N", 0.1667, 0.8333, 0.5162], ["N", 0.0, 0.0, 0.5162], ["N", 0.1667, 0.3333, 0.5162], ["N", 0.3333, 0.6667, 0.5162], ["N", 0.3333, 0.1667, 0.5162], ["N", 0.5, 0.5, 0.5162], ["N", 0.6667, 0.8333, 0.5162], ["N", 0.5, 0.0, 0.5162], ["N", 0.6667, 0.3333, 0.5162], ["N", 0.8333, 0.6667, 0.5162], ["N", 0.8333, 0.1667, 0.5162], ["Ga", 0.0, 0.5, 0.4755], ["Ga", 0.1667, 0.8333, 0.4755], ["Ga", 0.0, 0.0, 0.4755], ["Ga", 0.1667, 0.3333, 0.4755], ["Ga", 0.3333, 0.6667, 0.4755], ["Ga", 0.3333, 0.1667, 0.4755], ["Ga", 0.5, 0.5, 0.4755], ["Ga", 0.6667, 0.8333, 0.4755], ["Ga", 0.5, 0.0, 0.4755], ["Ga", 0.6667, 0.3333, 0.4755], ["Ga", 0.8333, 0.6667, 0.4755], ["Ga", 0.8333, 0.1667, 0.4755], ["N", 0.1667, 0.6667, 0.4621], ["N", 0.3333, 1.0, 0.4621], ["N", 0.1667, 0.1667, 0.4621], ["N", 0.3333, 0.5, 0.4621], ["N", 0.5, 0.8333, 0.4621], ["N", 0.5, 0.3333, 0.4621], ["N", 0.6667, 0.6667, 0.4621], ["N", 0.8333, 1.0, 0.4621], ["N", 0.6667, 0.1667, 0.4621], ["N", 0.8333, 0.5, 0.4621], ["N", 0.0, 0.8333, 0.4621], ["N", 1.0, 0.3333, 0.4621], ["Ga", 0.1667, 0.6667, 0.4214], ["Ga", 0.3333, 1.0, 0.4214], ["Ga", 0.1667, 0.1667, 0.4214], ["Ga", 0.3333, 0.5, 0.4214], ["Ga", 0.5, 0.8333, 0.4214], ["Ga", 0.5, 0.3333, 0.4214], ["Ga", 0.6667, 0.6667, 0.4214], ["Ga", 0.8333, 1.0, 0.4214], ["Ga", 0.6667, 0.1667, 0.4214], ["Ga", 0.8333, 0.5, 0.4214], ["Ga", 0.0, 0.8333, 0.4214], ["Ga", 1.0, 0.3333, 0.4214], ["N", 0.0, 0.5, 0.4081], ["N", 0.1667, 0.8333, 0.4081], ["N", 0.0, 0.0, 0.4081], ["N", 0.1667, 0.3333, 0.4081], ["N", 0.3333, 0.6667, 0.4081], ["N", 0.3333, 0.1667, 0.4081], ["N", 0.5, 0.5, 0.4081], ["N", 0.6667, 0.8333, 0.4081], ["N", 0.5, 0.0, 0.4081], ["N", 0.6667, 0.3333, 0.4081], ["N", 0.8333, 0.6667, 0.4081], ["N", 0.8333, 0.1667, 0.4081], ["Ga", 0.0, 0.5, 0.3674], ["Ga", 0.1667, 0.8333, 0.3674], ["Ga", 0.0, 0.0, 0.3674], ["Ga", 0.1667, 0.3333, 0.3674], ["Ga", 0.3333, 0.6667, 0.3674], ["Ga", 0.3333, 0.1667, 0.3674], ["Ga", 0.5, 0.5, 0.3674], ["Ga", 0.6667, 0.8333, 0.3674], ["Ga", 0.5, 0.0, 0.3674], ["Ga", 0.6667, 0.3333, 0.3674], ["Ga", 0.8333, 0.6667, 0.3674], ["Ga", 0.8333, 0.1667, 0.3674], ["N", 0.1667, 0.6667, 0.3541], ["N", 0.3333, 1.0, 0.3541], ["N", 0.1667, 0.1667, 0.3541], ["N", 0.3333, 0.5, 0.3541], ["N", 0.5, 0.8333, 0.3541], ["N", 0.5, 0.3333, 0.3541], ["N", 0.6667, 0.6667, 0.3541], ["N", 0.8333, 1.0, 0.3541], ["N", 0.6667, 0.1667, 0.3541], ["N", 0.8333, 0.5, 0.3541], ["N", 0.0, 0.8333, 0.3541], ["N", 1.0, 0.3333, 0.3541], ["H", 0.3333, 1.0, 0.3329], ["H", 0.1667, 0.1667, 0.3329], ["H", 0.3333, 0.5, 0.3329], ["H", 0.5, 0.8333, 0.3329], ["H", 0.6667, 0.6667, 0.3329], ["H", 0.6667, 0.1667, 0.3329], ["H", 0.8333, 0.5, 0.3329], ["H", 0.0, 0.8333, 0.3329], ["H", 1.0, 0.3333, 0.3329], ["Ga", 0.0017, 0.5009, 1.0], ["Ga", 0.1643, 0.832, 0.0006], ["Ga", 0.0016, 0.0024, 0.9991], ["Ga", 0.1714, 0.3394, 0.0014], ["Ga", 0.3323, 0.6684, 0.0018], ["Ga", 0.3307, 0.166, 0.9972], ["Ga", 0.4983, 0.5039, 0.0014], ["Ga", 0.6694, 0.8351, 0.0009], ["Ga", 0.4991, 0.0011, 0.0006], ["Ga", 0.6665, 0.337, 0.9987], ["Ga", 0.8339, 0.6654, 0.9999], ["Ga", 0.8325, 0.168, 0.9998], ["N", 0.1646, 0.6666, 0.014], ["N", 0.332, 0.0012, 0.0127], ["N", 0.1678, 0.169, 0.0125], ["N", 0.3344, 0.504, 0.015], ["N", 0.5009, 0.8358, 0.0138], ["N", 0.4976, 0.3332, 0.0118], ["N", 0.6689, 0.6674, 0.0135], ["N", 0.8365, 0.0041, 0.0133], ["N", 0.6661, 0.1698, 0.0125], ["N", 0.8341, 0.4991, 0.0131], ["N", 0.9982, 0.8344, 0.013], ["N", 0.0002, 0.3339, 0.013], ["Ga", 0.1661, 0.6665, 0.0544], ["Ga", 0.3331, 0.0005, 0.0536], ["Ga", 0.1671, 0.1665, 0.0535], ["Ga", 0.3336, 0.5005, 0.0549], ["Ga", 0.5004, 0.8339, 0.0542], ["Ga", 0.4994, 0.3325, 0.0533], ["Ga", 0.6674, 0.667, 0.0541], ["Ga", 0.8344, 0.0009, 0.0539], ["Ga", 0.6669, 0.1674, 0.0536], ["Ga", 0.8333, 0.4997, 0.0538], ["Ga", 0.9996, 0.8335, 0.0538], ["Ga", 1.0, 0.3334, 0.0539], ["N", 0.0, 0.5, 0.0673], ["N", 0.1667, 0.8333, 0.0673], ["N", 0.0, 0.0, 0.0673], ["N", 0.1667, 0.3333, 0.0673], ["N", 0.3333, 0.6667, 0.0673], ["N", 0.3333, 0.1667, 0.0673], ["N", 0.5, 0.5, 0.0673], ["N", 0.6667, 0.8333, 0.0673], ["N", 0.5, 0.0, 0.0673], ["N", 0.6667, 0.3333, 0.0673], ["N", 0.8333, 0.6667, 0.0673], ["N", 0.8333, 0.1667, 0.0673], ["Ga", 0.0, 0.5, 0.108], ["Ga", 0.1667, 0.8333, 0.108], ["Ga", 0.0, 0.0, 0.108], ["Ga", 0.1667, 0.3333, 0.108], ["Ga", 0.3333, 0.6667, 0.108], ["Ga", 0.3333, 0.1667, 0.108], ["Ga", 0.5, 0.5, 0.108], ["Ga", 0.6667, 0.8333, 0.108], ["Ga", 0.5, 0.0, 0.108], ["Ga", 0.6667, 0.3333, 0.108], ["Ga", 0.8333, 0.6667, 0.108], ["Ga", 0.8333, 0.1667, 0.108], ["N", 0.1667, 0.6667, 0.1213], ["N", 0.3333, 1.0, 0.1213], ["N", 0.1667, 0.1667, 0.1213], ["N", 0.3333, 0.5, 0.1213], ["N", 0.5, 0.8333, 0.1213], ["N", 0.5, 0.3333, 0.1213], ["N", 0.6667, 0.6667, 0.1213], ["N", 0.8333, 1.0, 0.1213], ["N", 0.6667, 0.1667, 0.1213], ["N", 0.8333, 0.5, 0.1213], ["N", 0.0, 0.8333, 0.1213], ["N", 1.0, 0.3333, 0.1213], ["Ga", 0.1667, 0.6667, 0.162], ["Ga", 0.3333, 1.0, 0.162], ["Ga", 0.1667, 0.1667, 0.162], ["Ga", 0.3333, 0.5, 0.162], ["Ga", 0.5, 0.8333, 0.162], ["Ga", 0.5, 0.3333, 0.162], ["Ga", 0.6667, 0.6667, 0.162], ["Ga", 0.8333, 1.0, 0.162], ["Ga", 0.6667, 0.1667, 0.162], ["Ga", 0.8333, 0.5, 0.162], ["Ga", 0.0, 0.8333, 0.162], ["Ga", 1.0, 0.3333, 0.162], ["N", 0.0, 0.5, 0.1753], ["N", 0.1667, 0.8333, 0.1753], ["N", 0.0, 0.0, 0.1753], ["N", 0.1667, 0.3333, 0.1753], ["N", 0.3333, 0.6667, 0.1753], ["N", 0.3333, 0.1667, 0.1753], ["N", 0.5, 0.5, 0.1753], ["N", 0.6667, 0.8333, 0.1753], ["N", 0.5, 0.0, 0.1753], ["N", 0.6667, 0.3333, 0.1753], ["N", 0.8333, 0.6667, 0.1753], ["N", 0.8333, 0.1667, 0.1753], ["Ga", 0.0, 0.5, 0.216], ["Ga", 0.1667, 0.8333, 0.216], ["Ga", 0.0, 0.0, 0.216], ["Ga", 0.1667, 0.3333, 0.216], ["Ga", 0.3333, 0.6667, 0.216], ["Ga", 0.3333, 0.1667, 0.216], ["Ga", 0.5, 0.5, 0.216], ["Ga", 0.6667, 0.8333, 0.216], ["Ga", 0.5, 0.0, 0.216], ["Ga", 0.6667, 0.3333, 0.216], ["Ga", 0.8333, 0.6667, 0.216], ["Ga", 0.8333, 0.1667, 0.216], ["N", 0.1667, 0.6667, 0.2294], ["N", 0.3333, 1.0, 0.2294], ["N", 0.1667, 0.1667, 0.2294], ["N", 0.3333, 0.5, 0.2294], ["N", 0.5, 0.8333, 0.2294], ["N", 0.5, 0.3333, 0.2294], ["N", 0.6667, 0.6667, 0.2294], ["N", 0.8333, 1.0, 0.2294], ["N", 0.6667, 0.1667, 0.2294], ["N", 0.8333, 0.5, 0.2294], ["N", 0.0, 0.8333, 0.2294], ["N", 1.0, 0.3333, 0.2294], ["H", 0.3333, 1.0, 0.2506], ["H", 0.1667, 0.1667, 0.2506], ["H", 0.3333, 0.5, 0.2506], ["H", 0.5, 0.8333, 0.2506], ["H", 0.6667, 0.6667, 0.2506], ["H", 0.6667, 0.1667, 0.2506], ["H", 0.8333, 0.5, 0.2506], ["H", 0.0, 0.8333, 0.2506], ["H", 1.0, 0.3333, 0.2506], ["Zn", 0.3569, 0.1163, 0.8038], ["Zn", 0.9447, 0.0828, 0.8874], ["O", 0.4188, 0.8527, 0.8639], ["O", 0.3408, 0.396, 0.784], ["Zn", 0.7573, 0.7815, 0.8352], ["Zn", 0.8477, 0.8457, 0.6423], ["O", 0.4969, 0.2994, 0.6652], ["Zn", 0.5889, 0.1207, 0.7251], ["O", 0.8992, 0.9845, 0.8346], ["Zn", 0.8092, 0.2819, 0.8875], ["O", 0.2102, 0.5497, 0.9132], ["Zn", 0.0706, 0.9861, 0.8384], ["O", 0.6202, 0.8035, 0.8088], ["O", 0.0875, 0.3427, 0.7312], ["O", 0.8216, 0.6618, 0.8493], ["O", 0.6755, 0.575, 0.7759], ["Zn", 0.1843, 0.1966, 0.9401], ["Zn", 0.2314, 0.3093, 0.7518], ["Zn", 0.1472, 0.7709, 0.7844], ["O", 0.4738, 0.8229, 0.6603], ["Zn", 0.9777, 0.6622, 0.6414], ["O", 0.1727, 0.3295, 0.6217], ["O", 0.8558, 0.3378, 0.7697], ["Zn", 0.4763, 0.0216, 0.886], ["Zn", 0.2963, 0.2139, 0.8667], ["O", 0.6512, 0.8224, 0.6218], ["Ti", 0.163, 0.9156, 0.8857], ["Zn", 0.8358, 0.0064, 0.9457], ["O", 0.3392, 0.0059, 0.6615], ["O", 0.0124, 0.4978, 0.9605], ["Zn", 0.608, 0.6962, 0.776], ["O", 0.8197, 0.6721, 0.6221], ["O", 0.8312, 0.175, 0.9604], ["Zn", 0.9047, 0.2142, 0.7502], ["Zn", 0.337, 0.8419, 0.6357], ["Zn", 0.6432, 0.5242, 0.9446], ["Zn", 0.2322, 0.3307, 0.8182], ["O", 0.3086, 0.1436, 0.9587], ["O", 0.632, 0.8381, 0.751], ["Zn", 0.3559, 0.2212, 0.6953], ["O", 0.8359, 0.6485, 0.9611], ["Zn", 0.8554, 0.4898, 0.9409], ["Zn", 0.013, 0.3331, 0.9446], ["Zn", 0.9994, 0.4394, 0.7952], ["Zn", 0.8509, 0.6532, 0.7582], ["O", 0.2662, 0.3633, 0.858], ["O", 0.8179, 0.5283, 0.6678], ["O", 0.1592, 0.1058, 0.7493], ["O", 0.165, 0.8692, 0.721], ["Ti", 0.4185, 0.756, 0.6951], ["O", 0.0969, 0.0437, 0.8817], ["O", 0.1645, 0.834, 0.6218], ["Ti", 0.3477, 0.515, 0.9392], ["Zn", 0.4265, 0.8733, 0.7574], ["O", 0.2982, 0.9702, 0.7771], ["O", 0.7278, 0.1173, 0.8165], ["Zn", 0.3413, 0.331, 0.6417], ["Zn", 0.972, 0.6711, 0.8318], ["O", 0.3154, 0.3633, 0.7133], ["O", 0.7933, 0.0818, 0.7182], ["O", 0.54, 0.2625, 0.8004], ["Zn", 0.9874, 0.8164, 0.7038], ["O", 0.633, 0.4959, 0.7131], ["O", 0.1233, 0.8472, 0.8507], ["O", 0.3373, 0.3861, 0.9169], ["O", 0.0015, 0.0005, 0.9599], ["O", 0.3306, 0.6709, 0.9633], ["Zn", 0.135, 0.6746, 0.7282], ["Zn", 0.6967, 0.9803, 0.7836], ["O", 0.0698, 0.6167, 0.81], ["O", 0.3146, 0.6561, 0.6205], ["O", 0.8552, 0.4598, 0.9019], ["O", 0.5625, 0.7228, 0.702], ["Zn", 0.1511, 0.4823, 0.6369], ["O", 0.2336, 0.1467, 0.8248], ["O", 0.8264, 0.1225, 0.6233], ["Ti", 0.7741, 0.4748, 0.7037], ["O", 0.9298, 0.6158, 0.7247], ["O", 0.5863, 0.0542, 0.7637], ["O", 0.6462, 0.1349, 0.9051], ["O", 0.8684, 0.8594, 0.7259], ["O", 0.3292, 0.1516, 0.6212], ["Zn", 0.9869, 0.8264, 0.9445], ["O", 0.008, 0.5176, 0.6236], ["Zn", 0.1738, 0.6735, 0.9414], ["O", 0.1928, 0.3659, 0.9629], ["O", 0.4963, 0.0013, 0.961], ["Zn", 0.3204, 0.9865, 0.9442], ["Zn", 0.5239, 0.8204, 0.8392], ["Zn", 0.8459, 0.6214, 0.8875], ["Ti", 0.6744, 0.9868, 0.6448], ["Zn", 0.8328, 0.2193, 0.6873], ["O", 0.0099, 0.7841, 0.9069], ["O", 0.0453, 0.3096, 0.8132], ["O", 0.1532, 0.8199, 0.9621], ["O", 0.6728, 0.3499, 0.9594], ["O", 0.8984, 0.2058, 0.8651], ["O", 0.5127, 0.0056, 0.6201], ["O", 0.9876, 0.8075, 0.78], ["O", 0.1921, 0.1498, 0.6678], ["Zn", 0.3341, 0.7218, 0.8929], ["Zn", 0.4733, 0.6486, 0.6383], ["O", 0.8978, 0.0755, 0.7772], ["O", 0.6381, 0.3054, 0.6208], ["O", 0.5079, 0.4978, 0.6226], ["Zn", 0.6792, 0.2257, 0.7878], ["O", 0.6745, 0.8507, 0.9633], ["Zn", 0.9763, 0.9658, 0.7663], ["Zn", 0.0178, 0.1713, 0.6425], ["Zn", 0.6694, 0.4805, 0.6396], ["O", 0.2505, 0.7105, 0.7601], ["O", 0.4638, 0.9053, 0.715], ["O", 0.227, 0.6045, 0.7012], ["Ti", 0.6533, 0.7543, 0.9005], ["Ti", 0.8956, 0.151, 0.8276], ["Zn", 0.4919, 0.5195, 0.6974], ["O", 0.0485, 0.2287, 0.9166], ["O", 0.3484, 0.4972, 0.6678], ["Ti", 0.1813, 0.0028, 0.6477], ["O", 0.6485, 0.1244, 0.6644], ["O", 0.6217, 0.7534, 0.8646], ["O", 0.4832, 0.7071, 0.9178], ["O", 0.015, 0.0066, 0.6231], ["Ti", 0.2598, 0.0212, 0.7427], ["O", 0.7407, 0.297, 0.7099], ["O", 0.6895, 0.615, 0.9092], ["Ti", 0.1802, 0.4112, 0.6987], ["Zn", 0.5171, 0.4038, 0.7851], ["Zn", 0.1826, 0.3806, 0.8904], ["O", 0.4178, 0.1461, 0.7245], ["Ti", 0.7287, 0.8923, 0.7176], ["O", 0.3463, 0.0879, 0.8825], ["Ti", 0.516, 0.162, 0.6461], ["Zn", 0.6548, 0.1742, 0.9435], ["O", 0.0146, 0.8414, 0.6646], ["O", 0.4902, 0.5218, 0.963], ["Zn", 0.5052, 0.8343, 0.9495], ["O", 0.7969, 0.93, 0.9083], ["O", 0.7747, 0.9439, 0.6693], ["O", 0.0311, 0.3137, 0.673], ["O", 0.2877, 0.8627, 0.9121]]}, "structure_after_r2scan": {"lattice_angstrom": [[9.567, 5.524, 0.0], [-9.567, 5.524, 0.0], [0.0, 0.0, 48.087]], "sites_fractional": [["Ga", 0.9993, 0.5012, 0.5854], ["Ga", 0.1658, 0.8314, 0.5837], ["Ga", 0.0035, 0.0006, 0.5841], ["Ga", 0.1667, 0.3293, 0.5839], ["Ga", 0.3298, 0.6632, 0.5825], ["Ga", 0.3336, 0.1632, 0.5835], ["Ga", 0.5016, 0.4972, 0.5841], ["Ga", 0.6659, 0.8311, 0.5836], ["Ga", 0.5016, 0.9998, 0.5817], ["Ga", 0.6643, 0.3277, 0.5833], ["Ga", 0.8311, 0.6668, 0.5838], ["Ga", 0.8331, 0.1637, 0.5829], ["N", 0.1643, 0.665, 0.5699], ["N", 0.3328, 0.9972, 0.5698], ["N", 0.1679, 0.1655, 0.5701], ["N", 0.3337, 0.4967, 0.5707], ["N", 0.4991, 0.8304, 0.57], ["N", 0.4991, 0.331, 0.5701], ["N", 0.6649, 0.6648, 0.5702], ["N", 0.8348, 0.9968, 0.5702], ["N", 0.6689, 0.1657, 0.5693], ["N", 0.8317, 0.4985, 0.5713], ["N", 0.9995, 0.8323, 0.5706], ["N", 0.0006, 0.3338, 0.5714], ["Ga", 0.166, 0.6665, 0.5296], ["Ga", 0.3329, 0.9996, 0.5295], ["Ga", 0.1668, 0.1665, 0.5296], ["Ga", 0.3337, 0.4994, 0.5299], ["Ga", 0.5, 0.8328, 0.5295], ["Ga", 0.4997, 0.3332, 0.5297], ["Ga", 0.6664, 0.6664, 0.5297], ["Ga", 0.8337, 0.9993, 0.5297], ["Ga", 0.6673, 0.1669, 0.5291], ["Ga", 0.8335, 0.5, 0.5302], ["Ga", 1.0, 0.8334, 0.5299], ["Ga", 0.0003, 0.334, 0.5302], ["N", 0.0, 0.5, 0.5162], ["N", 0.1667, 0.8333, 0.5162], ["N", 0.0, 0.0, 0.5162], ["N", 0.1667, 0.3333, 0.5162], ["N", 0.3333, 0.6667, 0.5162], ["N", 0.3333, 0.1667, 0.5162], ["N", 0.5, 0.5, 0.5162], ["N", 0.6667, 0.8333, 0.5162], ["N", 0.5, 0.0, 0.5162], ["N", 0.6667, 0.3333, 0.5162], ["N", 0.8333, 0.6667, 0.5162], ["N", 0.8333, 0.1667, 0.5162], ["Ga", 0.0, 0.5, 0.4755], ["Ga", 0.1667, 0.8333, 0.4755], ["Ga", 0.0, 0.0, 0.4755], ["Ga", 0.1667, 0.3333, 0.4755], ["Ga", 0.3333, 0.6667, 0.4755], ["Ga", 0.3333, 0.1667, 0.4755], ["Ga", 0.5, 0.5, 0.4755], ["Ga", 0.6667, 0.8333, 0.4755], ["Ga", 0.5, 0.0, 0.4755], ["Ga", 0.6667, 0.3333, 0.4755], ["Ga", 0.8333, 0.6667, 0.4755], ["Ga", 0.8333, 0.1667, 0.4755], ["N", 0.1667, 0.6667, 0.4621], ["N", 0.3333, 1.0, 0.4621], ["N", 0.1667, 0.1667, 0.4621], ["N", 0.3333, 0.5, 0.4621], ["N", 0.5, 0.8333, 0.4621], ["N", 0.5, 0.3333, 0.4621], ["N", 0.6667, 0.6667, 0.4621], ["N", 0.8333, 1.0, 0.4621], ["N", 0.6667, 0.1667, 0.4621], ["N", 0.8333, 0.5, 0.4621], ["N", 0.0, 0.8333, 0.4621], ["N", 1.0, 0.3333, 0.4621], ["Ga", 0.1667, 0.6667, 0.4214], ["Ga", 0.3333, 1.0, 0.4214], ["Ga", 0.1667, 0.1667, 0.4214], ["Ga", 0.3333, 0.5, 0.4214], ["Ga", 0.5, 0.8333, 0.4214], ["Ga", 0.5, 0.3333, 0.4214], ["Ga", 0.6667, 0.6667, 0.4214], ["Ga", 0.8333, 1.0, 0.4214], ["Ga", 0.6667, 0.1667, 0.4214], ["Ga", 0.8333, 0.5, 0.4214], ["Ga", 0.0, 0.8333, 0.4214], ["Ga", 1.0, 0.3333, 0.4214], ["N", 0.0, 0.5, 0.4081], ["N", 0.1667, 0.8333, 0.4081], ["N", 0.0, 0.0, 0.4081], ["N", 0.1667, 0.3333, 0.4081], ["N", 0.3333, 0.6667, 0.4081], ["N", 0.3333, 0.1667, 0.4081], ["N", 0.5, 0.5, 0.4081], ["N", 0.6667, 0.8333, 0.4081], ["N", 0.5, 0.0, 0.4081], ["N", 0.6667, 0.3333, 0.4081], ["N", 0.8333, 0.6667, 0.4081], ["N", 0.8333, 0.1667, 0.4081], ["Ga", 0.0, 0.5, 0.3674], ["Ga", 0.1667, 0.8333, 0.3674], ["Ga", 0.0, 0.0, 0.3674], ["Ga", 0.1667, 0.3333, 0.3674], ["Ga", 0.3333, 0.6667, 0.3674], ["Ga", 0.3333, 0.1667, 0.3674], ["Ga", 0.5, 0.5, 0.3674], ["Ga", 0.6667, 0.8333, 0.3674], ["Ga", 0.5, 0.0, 0.3674], ["Ga", 0.6667, 0.3333, 0.3674], ["Ga", 0.8333, 0.6667, 0.3674], ["Ga", 0.8333, 0.1667, 0.3674], ["N", 0.1667, 0.6667, 0.3541], ["N", 0.3333, 1.0, 0.3541], ["N", 0.1667, 0.1667, 0.3541], ["N", 0.3333, 0.5, 0.3541], ["N", 0.5, 0.8333, 0.3541], ["N", 0.5, 0.3333, 0.3541], ["N", 0.6667, 0.6667, 0.3541], ["N", 0.8333, 1.0, 0.3541], ["N", 0.6667, 0.1667, 0.3541], ["N", 0.8333, 0.5, 0.3541], ["N", 0.0, 0.8333, 0.3541], ["N", 1.0, 0.3333, 0.3541], ["H", 0.3333, 1.0, 0.3329], ["H", 0.1667, 0.1667, 0.3329], ["H", 0.3333, 0.5, 0.3329], ["H", 0.5, 0.8333, 0.3329], ["H", 0.6667, 0.6667, 0.3329], ["H", 0.6667, 0.1667, 0.3329], ["H", 0.8333, 0.5, 0.3329], ["H", 0.0, 0.8333, 0.3329], ["H", 1.0, 0.3333, 0.3329], ["Ga", 0.0023, 0.5019, 0.9997], ["Ga", 0.1642, 0.8327, 0.0005], ["Ga", 0.0018, 0.0025, 0.9992], ["Ga", 0.1717, 0.3397, 0.0013], ["Ga", 0.3325, 0.6686, 0.0015], ["Ga", 0.3309, 0.1662, 0.9973], ["Ga", 0.4988, 0.5048, 0.0012], ["Ga", 0.6697, 0.8361, 0.0009], ["Ga", 0.4994, 0.0015, 0.0001], ["Ga", 0.667, 0.3375, 0.9985], ["Ga", 0.8341, 0.6656, 0.9996], ["Ga", 0.8334, 0.1689, 0.9998], ["N", 0.1652, 0.6673, 0.0139], ["N", 0.3326, 0.0017, 0.0127], ["N", 0.1682, 0.1694, 0.0127], ["N", 0.3349, 0.5046, 0.0149], ["N", 0.501, 0.8363, 0.0137], ["N", 0.4983, 0.334, 0.0118], ["N", 0.6694, 0.6684, 0.0135], ["N", 0.8371, 0.005, 0.0134], ["N", 0.6664, 0.1701, 0.0124], ["N", 0.8345, 0.4995, 0.013], ["N", 0.9982, 0.8346, 0.0132], ["N", 0.001, 0.335, 0.013], ["Ga", 0.1662, 0.6666, 0.0542], ["Ga", 0.3333, 0.0006, 0.0535], ["Ga", 0.1671, 0.1666, 0.0535], ["Ga", 0.3337, 0.5007, 0.0548], ["Ga", 0.5002, 0.834, 0.0541], ["Ga", 0.4995, 0.3327, 0.0531], ["Ga", 0.6675, 0.6671, 0.054], ["Ga", 0.8344, 0.001, 0.0538], ["Ga", 0.6667, 0.1674, 0.0535], ["Ga", 0.8335, 0.4998, 0.0537], ["Ga", 0.9994, 0.8335, 0.0537], ["Ga", 1.0, 0.3336, 0.0538], ["N", 0.0, 0.5, 0.0673], ["N", 0.1667, 0.8333, 0.0673], ["N", 0.0, 0.0, 0.0673], ["N", 0.1667, 0.3333, 0.0673], ["N", 0.3333, 0.6667, 0.0673], ["N", 0.3333, 0.1667, 0.0673], ["N", 0.5, 0.5, 0.0673], ["N", 0.6667, 0.8333, 0.0673], ["N", 0.5, 0.0, 0.0673], ["N", 0.6667, 0.3333, 0.0673], ["N", 0.8333, 0.6667, 0.0673], ["N", 0.8333, 0.1667, 0.0673], ["Ga", 0.0, 0.5, 0.108], ["Ga", 0.1667, 0.8333, 0.108], ["Ga", 0.0, 0.0, 0.108], ["Ga", 0.1667, 0.3333, 0.108], ["Ga", 0.3333, 0.6667, 0.108], ["Ga", 0.3333, 0.1667, 0.108], ["Ga", 0.5, 0.5, 0.108], ["Ga", 0.6667, 0.8333, 0.108], ["Ga", 0.5, 0.0, 0.108], ["Ga", 0.6667, 0.3333, 0.108], ["Ga", 0.8333, 0.6667, 0.108], ["Ga", 0.8333, 0.1667, 0.108], ["N", 0.1667, 0.6667, 0.1213], ["N", 0.3333, 1.0, 0.1213], ["N", 0.1667, 0.1667, 0.1213], ["N", 0.3333, 0.5, 0.1213], ["N", 0.5, 0.8333, 0.1213], ["N", 0.5, 0.3333, 0.1213], ["N", 0.6667, 0.6667, 0.1213], ["N", 0.8333, 1.0, 0.1213], ["N", 0.6667, 0.1667, 0.1213], ["N", 0.8333, 0.5, 0.1213], ["N", 0.0, 0.8333, 0.1213], ["N", 1.0, 0.3333, 0.1213], ["Ga", 0.1667, 0.6667, 0.162], ["Ga", 0.3333, 1.0, 0.162], ["Ga", 0.1667, 0.1667, 0.162], ["Ga", 0.3333, 0.5, 0.162], ["Ga", 0.5, 0.8333, 0.162], ["Ga", 0.5, 0.3333, 0.162], ["Ga", 0.6667, 0.6667, 0.162], ["Ga", 0.8333, 1.0, 0.162], ["Ga", 0.6667, 0.1667, 0.162], ["Ga", 0.8333, 0.5, 0.162], ["Ga", 0.0, 0.8333, 0.162], ["Ga", 1.0, 0.3333, 0.162], ["N", 0.0, 0.5, 0.1753], ["N", 0.1667, 0.8333, 0.1753], ["N", 0.0, 0.0, 0.1753], ["N", 0.1667, 0.3333, 0.1753], ["N", 0.3333, 0.6667, 0.1753], ["N", 0.3333, 0.1667, 0.1753], ["N", 0.5, 0.5, 0.1753], ["N", 0.6667, 0.8333, 0.1753], ["N", 0.5, 0.0, 0.1753], ["N", 0.6667, 0.3333, 0.1753], ["N", 0.8333, 0.6667, 0.1753], ["N", 0.8333, 0.1667, 0.1753], ["Ga", 0.0, 0.5, 0.216], ["Ga", 0.1667, 0.8333, 0.216], ["Ga", 0.0, 0.0, 0.216], ["Ga", 0.1667, 0.3333, 0.216], ["Ga", 0.3333, 0.6667, 0.216], ["Ga", 0.3333, 0.1667, 0.216], ["Ga", 0.5, 0.5, 0.216], ["Ga", 0.6667, 0.8333, 0.216], ["Ga", 0.5, 0.0, 0.216], ["Ga", 0.6667, 0.3333, 0.216], ["Ga", 0.8333, 0.6667, 0.216], ["Ga", 0.8333, 0.1667, 0.216], ["N", 0.1667, 0.6667, 0.2294], ["N", 0.3333, 1.0, 0.2294], ["N", 0.1667, 0.1667, 0.2294], ["N", 0.3333, 0.5, 0.2294], ["N", 0.5, 0.8333, 0.2294], ["N", 0.5, 0.3333, 0.2294], ["N", 0.6667, 0.6667, 0.2294], ["N", 0.8333, 1.0, 0.2294], ["N", 0.6667, 0.1667, 0.2294], ["N", 0.8333, 0.5, 0.2294], ["N", 0.0, 0.8333, 0.2294], ["N", 1.0, 0.3333, 0.2294], ["H", 0.3333, 1.0, 0.2506], ["H", 0.1667, 0.1667, 0.2506], ["H", 0.3333, 0.5, 0.2506], ["H", 0.5, 0.8333, 0.2506], ["H", 0.6667, 0.6667, 0.2506], ["H", 0.6667, 0.1667, 0.2506], ["H", 0.8333, 0.5, 0.2506], ["H", 0.0, 0.8333, 0.2506], ["H", 1.0, 0.3333, 0.2506], ["Zn", 0.3656, 0.1131, 0.805], ["Zn", 0.9469, 0.0753, 0.8877], ["O", 0.4278, 0.857, 0.8657], ["O", 0.377, 0.43, 0.7859], ["Zn", 0.7547, 0.7659, 0.8343], ["Zn", 0.8558, 0.848, 0.6413], ["O", 0.503, 0.2966, 0.6665], ["Zn", 0.5914, 0.1208, 0.7276], ["O", 0.9045, 0.9724, 0.8342], ["Zn", 0.824, 0.2783, 0.887], ["O", 0.2137, 0.5445, 0.913], ["Zn", 0.0812, 0.9873, 0.8392], ["O", 0.6101, 0.7835, 0.8112], ["O", 0.0971, 0.3406, 0.7337], ["O", 0.8227, 0.6495, 0.8481], ["O", 0.6788, 0.59, 0.7777], ["Zn", 0.184, 0.1954, 0.9404], ["Zn", 0.2522, 0.3226, 0.7546], ["Zn", 0.1566, 0.7645, 0.785], ["O", 0.4826, 0.8222, 0.6606], ["Zn", 0.9797, 0.6604, 0.6423], ["O", 0.1671, 0.323, 0.623], ["O", 0.8625, 0.3243, 0.7722], ["Zn", 0.4856, 0.0271, 0.8865], ["Zn", 0.3036, 0.212, 0.8691], ["O", 0.6589, 0.8245, 0.6224], ["Ti", 0.163, 0.9085, 0.8867], ["Zn", 0.8375, 0.0094, 0.9457], ["O", 0.3436, 0.0032, 0.6616], ["O", 0.0149, 0.5003, 0.9604], ["Zn", 0.5319, 0.6364, 0.7821], ["O", 0.8227, 0.6704, 0.6225], ["O", 0.8339, 0.1777, 0.9606], ["Zn", 0.9111, 0.2029, 0.7521], ["Zn", 0.3412, 0.8408, 0.6365], ["Zn", 0.6386, 0.5123, 0.9444], ["Zn", 0.2498, 0.3363, 0.8196], ["O", 0.3092, 0.1437, 0.9589], ["O", 0.5957, 0.8008, 0.7563], ["Zn", 0.3653, 0.2246, 0.6971], ["O", 0.8346, 0.6468, 0.961], ["Zn", 0.8591, 0.4937, 0.9403], ["Zn", 0.0151, 0.3355, 0.9443], ["Zn", 0.0094, 0.4334, 0.7964], ["Zn", 0.8491, 0.6767, 0.7578], ["O", 0.2809, 0.3655, 0.8594], ["O", 0.8212, 0.5268, 0.6688], ["O", 0.1734, 0.1164, 0.7564], ["O", 0.1609, 0.8736, 0.7238], ["Ti", 0.4269, 0.756, 0.6952], ["O", 0.1022, 0.0416, 0.8822], ["O", 0.1679, 0.8338, 0.6224], ["Ti", 0.3479, 0.5127, 0.9389], ["Zn", 0.4334, 0.863, 0.7575], ["O", 0.3057, 0.9657, 0.7785], ["O", 0.7276, 0.0975, 0.8188], ["Zn", 0.3397, 0.3294, 0.643], ["Zn", 0.9779, 0.675, 0.8295], ["O", 0.3246, 0.3658, 0.7155], ["O", 0.794, 0.0581, 0.7218], ["O", 0.5516, 0.2558, 0.8023], ["Zn", 0.9837, 0.8112, 0.7048], ["O", 0.6376, 0.4879, 0.7141], ["O", 0.1289, 0.8451, 0.8514], ["O", 0.3387, 0.3812, 0.9177], ["O", 0.0021, 0.0004, 0.9601], ["O", 0.331, 0.6711, 0.9632], ["Zn", 0.1361, 0.6752, 0.7285], ["Zn", 0.6898, 0.9547, 0.7864], ["O", 0.08, 0.6112, 0.8111], ["O", 0.3178, 0.6543, 0.6212], ["O", 0.8627, 0.455, 0.9018], ["O", 0.5763, 0.7261, 0.7027], ["Zn", 0.1515, 0.4798, 0.6374], ["O", 0.2461, 0.1498, 0.826], ["O", 0.8237, 0.1334, 0.6208], ["Ti", 0.7805, 0.4693, 0.7048], ["O", 0.9322, 0.614, 0.7255], ["O", 0.5927, 0.0445, 0.765], ["O", 0.6575, 0.1356, 0.905], ["O", 0.8548, 0.8282, 0.7307], ["O", 0.3329, 0.1542, 0.6218], ["Zn", 0.9842, 0.8253, 0.9442], ["O", 0.0112, 0.5179, 0.6239], ["Zn", 0.1759, 0.6764, 0.9412], ["O", 0.1931, 0.3659, 0.9631], ["O", 0.497, 0.0025, 0.9606], ["Zn", 0.3197, 0.9862, 0.9439], ["Zn", 0.5368, 0.8259, 0.842], ["Zn", 0.8463, 0.6117, 0.8862], ["Ti", 0.6848, 0.9998, 0.6434], ["Zn", 0.8318, 0.1944, 0.6906], ["O", 0.0064, 0.7787, 0.9067], ["O", 0.0582, 0.3, 0.8128], ["O", 0.1513, 0.8216, 0.9623], ["O", 0.6737, 0.3504, 0.9592], ["O", 0.9102, 0.1997, 0.8643], ["O", 0.5142, 0.0049, 0.62], ["O", 0.9964, 0.8036, 0.7844], ["O", 0.2029, 0.1492, 0.6695], ["Zn", 0.3377, 0.7199, 0.8935], ["Zn", 0.4782, 0.6493, 0.6391], ["O", 0.8928, 0.0614, 0.7803], ["O", 0.6396, 0.3056, 0.6212], ["O", 0.5079, 0.4961, 0.6234], ["Zn", 0.6869, 0.2092, 0.7903], ["O", 0.6753, 0.8551, 0.9634], ["Zn", 0.9967, 0.9718, 0.7751], ["Zn", 0.0058, 0.1627, 0.6442], ["Zn", 0.6719, 0.4787, 0.6407], ["O", 0.254, 0.704, 0.7599], ["O", 0.472, 0.9046, 0.7152], ["O", 0.2341, 0.6067, 0.7021], ["Ti", 0.6585, 0.7472, 0.9018], ["Ti", 0.9032, 0.139, 0.8266], ["Zn", 0.4995, 0.5196, 0.6991], ["O", 0.0483, 0.2267, 0.9168], ["O", 0.3536, 0.4959, 0.6694], ["Ti", 0.1848, 0.0028, 0.6487], ["O", 0.6511, 0.123, 0.6648], ["O", 0.6317, 0.7507, 0.866], ["O", 0.4869, 0.7041, 0.9181], ["O", 0.0226, 0.0086, 0.623], ["Ti", 0.2633, 0.0235, 0.7456], ["O", 0.7491, 0.2896, 0.7116], ["O", 0.691, 0.6034, 0.9091], ["Ti", 0.1843, 0.4099, 0.7006], ["Zn", 0.5566, 0.4079, 0.7867], ["Zn", 0.1836, 0.3756, 0.8902], ["O", 0.4209, 0.1454, 0.7269], ["Ti", 0.7144, 0.8674, 0.7266], ["O", 0.3489, 0.0843, 0.8863], ["Ti", 0.5187, 0.1616, 0.6466], ["Zn", 0.6582, 0.1757, 0.9432], ["O", 0.0174, 0.8414, 0.6656], ["O", 0.492, 0.5226, 0.963], ["Zn", 0.5052, 0.8338, 0.949], ["O", 0.8033, 0.9232, 0.9094], ["O", 0.8197, 0.9913, 0.6643], ["O", 0.0349, 0.3103, 0.6758], ["O", 0.2805, 0.8501, 0.9133]]}, "definitions": "The barrier for holes is the channel's valence edge less the insulator's, and that for electrons is the insulator's conduction edge less the channel's. By our own rule, the glass's valence edge passes over one filled level for every 20 anions, which in oxides usually puts it 0.2 to 0.7 eV under the highest, and with nitrogen can put it further. Its conduction edge passes over up to as many empty levels that are spread over fewer than ten atoms.", "run_times": ["r²SCAN and HSE06 on the channel's crystal (4 atoms): 11 s on 16 vCPUs (Intel Xeon).", "melt, quench and vibrations of the glass with PET-MAD, 6 runs (132 atoms): 2,173 to 2,420 s each on 4 vCPUs (AMD EPYC).", "r²SCAN relaxation of the glass in the DFT code, 6 runs (132 atoms): 250 to 1,624 s each on 16 vCPUs (AMD EPYC, Intel Xeon).", "levels of the glass in the DFT code, once with HSE06 and twice with dielectric-dependent PBE0, 6 runs (132 atoms): 538 to 2,288 s each on 16 vCPUs (AMD EPYC, Intel Xeon).", "melt and quench of the insulator on the channel with PET-MAD, 10 runs (309 atoms): 741 to 1,540 s each on 16 vCPUs (AMD EPYC, Intel Xeon).", "r²SCAN relaxation of the stack in the DFT code, 10 runs (399 atoms): 475 to 1,483 s each on 16 vCPUs (AMD EPYC, Intel Xeon)."]}